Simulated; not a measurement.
{"formula": "Ca3EuTi4O12", "space_group": "Pm", "property": "Mössbauer parameters", "of": {"nucleus": "151Eu"}, "method": {"name": "r²SCAN", "program": "dft", "known_error": "In our tests its isomer shifts missed 26 measured ones by 1.3 mm/s on average, of a range of 14."}, "notes": ["The parameters are for atoms at rest. Velocities are for the γ ray of 21.54 keV. The coupling is eQVzz, for the ground level's tabulated quadrupole moment Q of +903 mb (Stone, IAEA, INDC(NDS)-0833, 2021).", "The isomer shift is against EuF₃, from the density at the nucleus by a straight line that is fitted to the measured shifts of 26 sites. It spreads the shifts of Eu(II) about half as widely again as they are measured. For Eu(III) it has held only in oxides and a fluoride. Beside Cl and Br, r²SCAN left that ion partly divalent, and its shift 4 mm/s too low. We haven't compared this nucleus's calculated couplings with measured ones.", "Spin–orbit coupling is left out, which can move the gradients at and beside Eu. In our tests it moved some heavy elements' by next to nothing, and Bi's in Bi₂Se₃ by over half.", "The gradients are those of the magnetic state, whose order, uneven filling of the orbitals or slight distortion can give a site a gradient or an asymmetry that the structure's symmetry forbids.", "In a metal, Eu that is really trivalent or of intermediate valence can come out too nearly divalent, with a shift that is several mm/s too low.", "The remaining notes are on the crystal's structure and ground state.", "r²SCAN can make the volume of a compound of divalent Eu 5% too small.", "r²SCAN can choose the wrong magnetic order in a metal."], "caution": "The crystal's structure or ground state is in some doubt; see the notes after the results.", "structure": {"cell": {"a": 5.398, "b": 7.667, "c": 5.468, "beta": 90.06}, "sites": [["Ca", "1a", 0, 0, 0], ["Ca", "1a", 0.4857, 0, 0.5041], ["Ca", "1b", 0.5014, 0.5, 0.5828], ["Eu", "1b", 0.9841, 0.5, 0.0796], ["Ti", "2c", 0.4918, 0.2474, 0.0425], ["Ti", "2c", 0.9926, 0.248, 0.5421], ["O", "1a", 0.5693, 0, 0.0653], ["O", "1a", 0.9181, 0, 0.5554], ["O", "1b", 0.0681, 0.5, 0.5345], ["O", "1b", 0.4282, 0.5, 0.0202], ["O", "2c", 0.2024, 0.2116, 0.2517], ["O", "2c", 0.28, 0.2086, 0.7547], ["O", "2c", 0.703, 0.2909, 0.3303], ["O", "2c", 0.7786, 0.2826, 0.8268]], "relaxed_in": "r²SCAN", "starting_structure": "a guess, made by putting other elements into another crystal's structure, and relaxing or resizing it with learned potentials"}, "values": {"sites": {"Eu": {"isomer_shift_mm_per_s": -8.1, "quadrupole_coupling_mm_per_s": null}}}, "ground_state": {"method": "r²SCAN", "program": "dft", "energy_above_hull_meV_per_atom": 0, "magnetic_order": "antiferromagnetic", "kind_of_order_is_decided_in_this_method": false}, "notes_on_the_results": {"notes": ["At Eu the calculation gives a quadrupole coupling eQVzz of −9.97 mm/s, from Vzz = −7.94 at 44° to its shortest bond (to O) and η = 0.88, with Vzz in 10²¹ V/m².", "No quadrupole coupling is given as a value, since the f shell isn't half full, and this calculation can't be relied on for which of its orbitals are filled.", "No hyperfine field is given, since in our tests at Eu and Gd its contact part was 3 to 8 times the whole measured field.", "The remaining notes are on the crystal's structure and ground state.", "The magnetic order is undecided, since the lowest states are too close to rank with confidence.", "r²SCAN puts europium's filled 4f states too high, which often closes a gap. In that functional the crystal's electrons nearly fill whole bands, so the real one may well be a semiconductor."]}, "run_times": {"this_property": ["r²SCAN single point with electric field gradients, 2 runs (40 atoms, spin-polarised): 88 s (120 k-points) and 7.7 min (240 k-points) on 16 vCPUs."]}}